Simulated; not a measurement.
{"formula": "Ba3SnO", "space_group": "Pm-3m", "property": "dilute substitutional solute", "of": {"solute": "Cu"}, "method": {"name": "r²SCAN+rVV10 supercell, relaxed in a fixed cell and corrected for its strain", "program": "dft", "known_error": "In pure non-magnetic metals, plain r²SCAN missed 22 measured heats of solution by 0.13 eV on average and up to 0.5, 32 changes of volume by 0.6 Å³ and up to 3.8, with transition metals' the worst, and 18 bindings with a vacancy by 0.07 eV and up to 0.2, and all three heats at saturation were 0.3 to 0.7 eV too high; no compound was checked."}, "notes": ["One atom of Cu took the place of one of Sn or Ba or O in a supercell of 50 atoms that repeats every 12.2 Å, and the atoms were relaxed in the fixed cell. Each of three unlike sites was calculated.", "Only the kinds of vacancy beside the solute were calculated, and the host's commonest may be another.", "The values leave out spin–orbit coupling."], "caution": "The crystal's structure or ground state is in some doubt; see the notes after the results.", "structure": {"cell": {"a": 5.436}, "sites": [["Ba", "3c", 0, 0.5, 0.5], ["Sn", "1a", 0, 0, 0], ["O", "1b", 0.5, 0.5, 0.5]], "relaxed_in": "r²SCAN+rVV10", "starting_structure": "a measured one from the Crystallography Open Database"}, "values": {"replaces": "Sn", "heat_of_solution_from_its_element_eV": 0.83, "chemical_potential_of_the_replaced_atom_for_that_heat_from_its_element_eV": -2.71, "heat_of_solution_at_saturation_eV": 0.86, "change_of_volume_Å3_per_solute_atom": -3.9, "solute_moment_μB": 0.4, "strongest_binding_with_a_neighbouring_vacancy_eV": 0.76, "that_vacancy_is_of": "Ba"}, "ground_state": {"method": "r²SCAN+rVV10", "program": "dft", "energy_above_hull_meV_per_atom": 0, "magnetic_order": "none"}, "notes_on_the_results": {"notes": ["Its heat of solution on Sn is 0.83 eV, counted from fcc Cu (space group Fm-3m). That is for the growth of the host that favours the solute most, with a chemical potential, counted from the element at 0 K, of −2.71 eV for Sn, in equilibrium with elemental Ba and solid BaO from the Materials Project. The heat would be 1.30 eV on Ba and 2.24 eV on O, in the growth that favours each. So those differences needn't be site preferences. The Cu prefers the site of Sn to that of Ba by 1.44 eV where the host is grown poorest in Sn, the site of Ba to that of Sn by 1.47 eV where it is poorest in Ba, and the site of Sn to that of O by 1.07 eV where it is poorest in O. At saturation the heat on Sn is 0.86 eV, with chemical potentials, counted from the elements at 0 K, of −0.03 eV for Cu and −2.71 eV for Sn, in equilibrium with elemental Ba, solid BaO from the Materials Project and solid BaCu from the Materials Project. The higher the heat at saturation, the less dissolves.", "With the Cu on Sn, relaxing moves the nearest atoms: 12 Ba by under 0.01 Å. The Cu stays on the site, and as nearest neighbours has 12 Ba at 3.85 Å. By the cell's stress and the host's bulk modulus, each atom of Cu would shrink the crystal by 3.9 Å³, or 12% of a mean atom's volume. The Cu has a moment of 0.40 μB. A real solute's may fluctuate or be screened, which this calculation can't show, and its size and heat depend on it. The cell has a net moment of 2.85 μB, along the solute's.", "On Ba the Cu would change the volume by −6.8 Å³, ends 2.16 Å off the site, has next to no moment, and has 2 Sn at 2.69 Å and 2 Ba at 3.04 Å. On O it would change the volume by +36.2 Å³, has next to no moment, and has 6 Ba at 2.96 Å.", "Its binding energy with a vacancy of Ba at 3.84 Å is 0.76 eV, so they attract. There the Cu, which is on Sn, moves 0.27 Å away from the empty site. That is counted from the solute and the vacancy in cells of their own, with every cell corrected for its strain. The binding of 0.76 eV is counted from cells with net moments of 1.1 μB for the pair, 0.0 for the lone vacancy and 2.8 for the lone Cu, which the real crystal may lack. In the cell that gives the binding of 0.76 eV, one Sn lies 6.7 Å away, about as far as the supercell reaches, yet its bond to one Ba, which is 6.7 Å from the defect, goes from 3.84 to 3.72 Å. So the distortion may be that of the defect and its copies together, and a lone one's may differ.", "No site between the atoms was calculated. Each cell was relaxed again after the Cu, or a lone vacancy's neighbour, had been pushed 0.3 Å off its place, so that no symmetry could hold it. That lowered the cell's energy by 1.05 eV for the lone Cu on Ba, and the results above are for that form. A lower form may still have been missed. Zero-point motion and the entropy of vibrations are left out.", "The remaining notes are on the crystal's structure and ground state.", "The ground state's bands, in r²SCAN+rVV10, touch or overlap only slightly, and that functional can close a real gap."]}, "run_times": {"this_property": ["Choice of a supercell: 3 s on 16 vCPUs (AMD EPYC).", "r²SCAN+rVV10 single point (5 atoms, 1,000 k-points): 81 s on 4 vCPUs (Intel Xeon 6975P-C).", "r²SCAN+rVV10 single point, 13 runs: from 21 s (5 atoms, 1,000 k-points) to 14 min (49 atoms, 100 k-points, spin-polarised) on 16 vCPUs (AMD EPYC), summing to 38 min.", "r²SCAN+rVV10 relaxation in a fixed cell, 17 runs (18 k-points): from 31 s (50 atoms, 3 steps) to 4.3 min (49 atoms, spin-polarised, 6 steps) on 16 vCPUs (AMD EPYC), summing to 28 min.", "r²SCAN+rVV10 relaxation in a fixed cell (49 atoms, 18 k-points, 6 steps): 54 s on 16 vCPUs (AMD EPYC).", "Together these used 18 vCPU-hours.", "Its runs, timed or not, include those on the perfect crystal, but not any shared ones behind its elements' energies and its competing phases."]}}